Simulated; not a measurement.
{"formula": "Rb4Mg3H10", "space_group": "Cmce", "property": "lattice thermal conductivity", "of": {"temperature_K": 300}, "method": {"name": "the phonons' Boltzmann equation with three-phonon, four-phonon and isotope scattering, and wave-like tunnelling between branches, on forces from r²SCAN", "program": "The DFT code, phono3py 4.13 and FourPhonon 1.3, with our own scripts for the force constants", "known_error": "In our test of r²SCAN near 300 K on 44 crystals that are bonded in three dimensions, it lay typically 13% above single crystals' measured values and 50% above polycrystals', and one in ten was off by a factor of 2. None of those was a metal or a magnet, or held hydrogen."}, "notes": ["The crystal is taken as perfectly ordered, and any mixing of its elements on one kind of site, as in a solid solution, would usually lower the conductivity, and greatly if their masses differ widely.", "The conductivity is a mean over directions, for the perfect lattice as it is at 0 K, whether or not that survives to this temperature.", "The force constants were fitted to the forces in 44 randomly displaced supercells, with Born charges found by perturbation theory with r²SCAN.", "The strongest bonds set the cubic forces' share, which says little of a loosely held atom.", "The carriers' medians are weighted by the heat that each mode carries, and that of the free path needn't be the product of the other two. These medians follow whichever modes still carry the heat, so more scattering can raise them.", "Branches are counted from the lowest at each wavevector.", "The phonons' mesh has 162 wavevectors, and a listed mode's share of the heat is that of all its equivalent wavevectors together. The modes nearest Γ also stand for the longer waves that the mesh misses, so their shares, and those of the lowest frequencies, depend on the mesh. The four-phonon rates are sampled at random, so the lifetime and share of a mode that is scattered mostly that way can be far off.", "Tunnelling between branches is in the conductivity, and is left out of the shares of the heat and of the medians.", "Hydrogen's zero-point motion is large, and its effect on the force constants is left out. In our test, r²SCAN gave LiH 1.5 times its measured conductivity, and NaH 3 times a pressed pellet's.", "An element's sites are numbered in the order in which the structure lists them.", "Wavevectors q are in the reciprocal axes of the conventional cell.", "The remaining notes are on the crystal's structure and ground state.", "The gap in r²SCAN is typically 20 to 30% too narrow, by our tests."], "structure": {"cell": {"a": 6.004, "b": 14.091, "c": 13.393}, "sites": [["Rb", "8f", 0, 0.04, 0.3611], ["Rb", "8f", 0, 0.243, 0.1042], ["Mg", "4a", 0, 0, 0], ["Mg", "8f", 0, 0.1239, 0.844], ["H", "8e", 0.25, 0.3856, 0.25], ["H", "8f", 0, 0.0252, 0.1447], ["H", "8f", 0, 0.2426, 0.3554], ["H", "16g", 0.2135, 0.0988, 0.9616]], "relaxed_in": "r²SCAN", "starting_structure": "a calculated one from the Materials Project"}, "values": {"conductivity_W_per_m_K": 1.7, "conductivity_by_axis_W_per_m_K": {"a": 2.4, "b": 1.5, "c": 1.3}, "isotopically_pure_conductivity_W_per_m_K": 1.8, "conductivity_in_100_nm_grains_W_per_m_K": 1.3, "conductivity_by_axis_within_one_100_nm_grain_W_per_m_K": {"a": 1.8, "b": 1.0, "c": 1.1}, "frequency_below_which_heat_is_carried_in_100_nm_grains_cm-1": {"50%": 42, "90%": 167}, "percent_of_heat_by_the_lowest_three_branches_in_100_nm_grains": 54, "lattice_thermal_diffusivity_mm2_per_s": 1.2, "isochoric_heat_capacity_MJ_per_m3_K": 1.48, "heat_carriers": {"median_free_path_nm": 29, "median_speed_km_per_s": 2.0, "median_lifetime_ps": 15, "percent_of_heat_capacity_that_carries_half_the_heat": 0.83}, "frequency_below_which_heat_is_carried_cm-1": {"50%": 39, "90%": 86}, "percent_of_heat_by_frequency_cm-1": {"0 to 25": 13, "25 to 50": 55, "50 to 75": 18, "75 to 100": 6, "100 to 125": 0, "125 to 150": 1, "150 to 175": 1, "175 to 200": 1, "200 to 225": 1, "over 225": 4}, "percent_of_heat_by_branch": {"1": 21, "2": 24, "3": 19, "4": 4, "5": 3, "6": 3, "7 to 102": 26}, "modes_that_carry_the_most_heat": [{"branch": 3, "at": "q = (1/9, 0, 0)", "equivalent_wavevectors": 2, "frequency_cm-1": 27, "speed_km_per_s": 4.2, "lifetime_ps": 34, "percent_of_heat": 5.1}, {"branch": 3, "at": "q = (0, 1/3, 0)", "equivalent_wavevectors": 2, "frequency_cm-1": 32, "speed_km_per_s": 3.8, "lifetime_ps": 28, "percent_of_heat": 4.8}, {"branch": 3, "at": "q = (1/9, 1/3, 0)", "equivalent_wavevectors": 4, "frequency_cm-1": 39, "speed_km_per_s": 3.5, "lifetime_ps": 20, "percent_of_heat": 4.7}, {"branch": 2, "at": "q = (1/9, 0, 0)", "equivalent_wavevectors": 2, "frequency_cm-1": 15, "speed_km_per_s": 2.4, "lifetime_ps": 72, "percent_of_heat": 3.4}, {"branch": 2, "at": "q = (1/9, 1/3, 1/3)", "equivalent_wavevectors": 8, "frequency_cm-1": 32, "speed_km_per_s": 2.2, "lifetime_ps": 20, "percent_of_heat": 3.4}, {"branch": 1, "at": "q = (1/9, 1/3, 1/3)", "equivalent_wavevectors": 8, "frequency_cm-1": 30, "speed_km_per_s": 2.0, "lifetime_ps": 20, "percent_of_heat": 2.9}, {"branch": 2, "at": "q = (1/9, 1/3, 0)", "equivalent_wavevectors": 4, "frequency_cm-1": 26, "speed_km_per_s": 2.4, "lifetime_ps": 25, "percent_of_heat": 2.9}, {"branch": 1, "at": "q = (0, 1/3, 0)", "equivalent_wavevectors": 2, "frequency_cm-1": 19, "speed_km_per_s": 2.3, "lifetime_ps": 41, "percent_of_heat": 2.6}], "heat_capacity_weighted_anharmonic_linewidth_percent_of_frequency": 3.8, "cubic_forces_at_classical_thermal_displacements_percent_of_harmonic": 21, "four_phonon_percent_of_heat_carrying_phonons_scattering": 15, "tunnelling_percent_of_conductivity": 14}, "ground_state": {"method": "r²SCAN", "program": "dft", "energy_above_hull_meV_per_atom": 0, "magnetic_order": "none"}, "notes_on_the_results": {"notes": ["The conductivity would be 25% higher without four-phonon scattering, and unchanged in the relaxation-time approximation.", "Our own correction for the longest sound waves, which phono3py's mesh samples poorly, gives 14% of the conductivity.", "The grains' walls are taken to scatter every phonon. The conductivity in grains includes 0.24 W/(m K) of tunnelling, which was calculated again with the walls' scattering added to the modes' widths. The values by axis within one grain include tunnelling.", "Tunnelling isn't calculated again for the mean values without four-phonon scattering and with one isotope of each element, but is held at 0.24 W/(m K).", "By the fitted force constants, the lowest optical mode at Γ is 45 cm⁻¹, with 93% of its kinetic energy on Rb (50% on Rb2 and 43% on Rb1); and the lowest mode of the waves that double the cell, at q = (0, 0, 1/2), is 30 cm⁻¹, moving the atoms mostly along a, with 83% of its kinetic energy on Rb (44% on Rb2 and 40% on Rb1) and 15% on Mg. Under 40 cm⁻¹ the fit can be off by tens of cm⁻¹, and can hide a weak instability. A mode can be low because its atoms are heavy, so these shares needn't show which atom is held most loosely.", "A separate calculation of its harmonic spectrum, by frozen waves, found no imaginary mode at its own wavevectors."]}, "run_times": {"this_property": ["Drawing of randomly displaced supercells: 4 s on 4 vCPUs (AMD EPYC).", "r²SCAN single point, 48 runs: from 11 s (102 atoms, 6 k-points) to 50 s (170 atoms, 2×2×2 k-mesh) on 16 vCPUs (AMD EPYC), summing to 17 min.", "r²SCAN DFPT permittivity and Born charges with their ground state (34 atoms, 16 k-points, further k-points of its own for the field's response): 23 s on 16 vCPUs (AMD EPYC).", "phono3py and FourPhonon, phonon Boltzmann transport with three-phonon scattering and randomly sampled four-phonon processes, after a fit of force constants to given forces (34 atoms, 162 three-phonon q-points): 6.0 min on 16 vCPUs (AMD EPYC).", "Together these used 6.4 vCPU-hours."]}}